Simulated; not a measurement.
{"title": "SiHCl₃(g) → SiCl₃* + H*, at two neighbouring atoms of a step's edge (bare Si and bare Si) on otherwise H-covered 4H-SiC(000-1) with bilayer steps", "sort": "dissociative adsorption", "process": "epitaxy on 4H-SiC from the vapour, or its doping, pretreatment or contamination", "equation": "SiHCl₃(g) → SiCl₃* + H*", "surface": "H-covered 4H-SiC(000-1) with bilayer steps: the face that ends in C, with a strip of the top bilayer, four zigzag chains wide, that runs along ⟨11-20⟩ and repeats every eight. The slab is two atomic layers thinner between the strips. The site is at the edge that ends in atoms with one dangling bond each. At the other edge, a top atom of Si is bonded to the lower terrace, and one of C bears two H. The terraces are far narrower than an off-axis wafer's, and only one of the polytype's two sorts of bilayer is on top. Each dangling bond bears H, except at the reacting site. The site is two neighbouring atoms of a step's edge (Si and Si), which are bare. What it costs to uncover a site isn't counted. In the equation, * marks a group on the surface.", "molecules": ["trichlorosilane"], "series": [{"series": "dissociative adsorption, as the face changes (reaction: SiHCl₃(g) → SiCl₃* + H*; crystal: 4H-SiC; cover of the other sites: H)", "what_changes": "the face", "here": "(000-1) with bilayer steps, at two neighbouring atoms of a step's edge (bare Si and bare Si)"}, {"series": "dissociative adsorption, as the reaction changes (crystal: 4H-SiC; face: (000-1) with bilayer steps; cover of the other sites: H; at two neighbouring atoms of a step's edge (bare Si and bare Si))", "what_changes": "the reaction", "here": "SiHCl₃(g) → SiCl₃* + H*"}, {"series": "dissociative adsorption, as the site changes (reaction: SiHCl₃(g) → SiCl₃* + H*; crystal: 4H-SiC; face: (000-1) with bilayer steps; cover of the other sites: H)", "what_changes": "the site", "here": "at two neighbouring atoms of a step's edge (bare Si and bare Si)"}], "method": {"slab": "The slab has 6 atomic layers, and was built at the bulk's r²SCAN+rVV10 lattice constants. Its lowest two layers are held, as is the underside's ending of H. The top's reconstruction and cover were chosen, and weren't tested against others. For this record DFT relaxed all but the 96 held atoms of the slab's 230 (Si₈₀C₈₀H₇₀), in a periodic cell of 12.30 by 21.30 Å at 90° (2.62 nm²) that is 22.5 Å high.", "dft": "Plane-wave PAW DFT in our DFT code, with a cutoff of 510 eV (around which the plane waves fade out), the single k-point (0.25, 0.25), Gaussian smearing of 0.02 eV and a dipole correction. Each gas is one molecule in a box, at the same cutoff. Structures were converged on r²SCAN+rVV10's own forces, to 0.03 eV/Å unless a doubt says otherwise, by our optimiser, in which a learned potential only chooses the next point. Each energy is then a single point with a search for lower electronic states, magnetic ones included. The values in HSE06-D3(BJ), rev-vdW-DF2, RPBE and ωB97M-V are such single points on r²SCAN+rVV10's structures, and not those methods' own minima or saddles. RPBE has no dispersion term, so can put a state that dispersion binds, as it does a large adsorbed molecule, far too high.", "search": "Paths were searched with the potential PET-MAD (PET-MAD-S 1.6, learned from r²SCAN without spin), with D3(BJ) added. From 2 choices of reacting atoms it relaxed 96 poses with the bonds half made, tried to climb from 3 of them to saddles, and drove the bonds from 10 other starts, and found 10 paths, repeats included. One of the lowest paths was then tried in DFT. Each saddle has a negative curvature in DFT, and was followed down on both sides. A lower path, or another reaction altogether, may exist. Any barrier between the gas and the path's start wasn't searched for in DFT.", "zero_point_terms": "They are harmonic, from the vibrations of 15 atoms at and around the reacting bonds, with all the others held. Each is for r²SCAN+rVV10's own states, and needn't suit a method whose value is between others.", "warnings": "The optimiser's points go through the program's interface for dynamics, which can warn of a trajectory's energy whenever the search jumps to an unrelated structure. A real change of electronic state at a given structure shows against its single point, and is then listed as a doubt."}, "known_errors": ["This sort of step missed our check against measurements. Against 3 measured activation energies of hydrides' and HCl's sticking on Si(001) and Ge(001), with zero-point terms added and the lowest of our mechanisms for each, r²SCAN+rVV10 was off by 0.33 eV on average (98% of their mean size), and too low in each. On the same structures the error was 0.26 eV (77%) in HSE06-D3(BJ), 0.21 eV (62%) in rev-vdW-DF2, 0.19 eV (57%) in RPBE. An apparent activation energy of sticking is only a rough measure of the saddle's energy from the gas.", "In 94 random steps of this kind, a second search with two to four times the tries found a path more than 0.1 eV lower, or one with no barrier, in 6, where barriers averaged 1.0 eV. Six slower ones hadn't ended, and neither search can find a mechanism that wasn't among its routes.", "On our structures, mostly of non-metals, VASP's single points repeated 133 of r²SCAN+rVV10's barriers to 0.008 eV on average (1% of their mean size), and 159 reaction energies to 0.012 eV (1%). A finer k-mesh moved such values by under 0.01 eV on average (under 1%), and by 0.17 eV at most.", "Energies are electronic ones, extrapolated to no smearing, with no zero-point, thermal or entropy terms and no spin–orbit coupling. They hold for this slab and coverage, and the slab's size wasn't varied for this case."], "doubts": ["Some of these results are doubtful; see the notes after them."], "reacting_bonds": {"site_and_mechanism": "SiCl₃ goes to a surface Si atom and H to the other", "bonds_to_form": ["Si231–Si18", "H235–Si19"], "bonds_to_break": ["Si231–H235"]}, "outcome": "One saddle was found on the path.", "values": [{"quantity": "barrier", "definition": "The energy of the saddle less that of the path's start.", "eV": {"r²SCAN+rVV10": 0.05, "HSE06-D3(BJ)": 0.02, "rev-vdW-DF2": -0.01, "RPBE": 0.11, "ωB97M-V": 0.14}, "agreement": "The slab's 4 methods with dispersion lie on both sides of zero, and span 0.15 eV.", "zero_point_term_to_add_eV": {"r²SCAN+rVV10": -0.08}}, {"quantity": "saddle's energy from the gas", "definition": "The energy of the saddle less that of the reactants apart. It's negative where the saddle lies below the gas's level.", "eV": {"r²SCAN+rVV10": -0.35, "HSE06-D3(BJ)": -0.58, "rev-vdW-DF2": -0.45, "RPBE": 0.26, "ωB97M-V": -0.32}, "agreement": "The slab's 4 methods with dispersion agree on the sign, and span 0.26 eV, or 74% of r²SCAN+rVV10's value. RPBE, without dispersion, has the opposite sign to r²SCAN+rVV10.", "zero_point_term_to_add_eV": {"r²SCAN+rVV10": -0.08}}, {"quantity": "reverse barrier", "definition": "The energy of the saddle less that of the path's end.", "eV": {"r²SCAN+rVV10": 2.67, "HSE06-D3(BJ)": 2.91, "rev-vdW-DF2": 2.64, "RPBE": 2.32, "ωB97M-V": 3.22}, "agreement": "The slab's 4 methods with dispersion span 0.58 eV, or 22% of r²SCAN+rVV10's value.", "zero_point_term_to_add_eV": {"r²SCAN+rVV10": -0.13}}, {"quantity": "largest rise", "definition": "Each method's own largest rise from one state to a later one, between the reactants and the products, among the states that it calculated. In r²SCAN+rVV10 it's from the path's start to the saddle.", "eV": {"r²SCAN+rVV10": 0.05, "HSE06-D3(BJ)": 0.02, "rev-vdW-DF2": 0.0, "RPBE": 0.26, "ωB97M-V": 0.14}, "agreement": "The slab's 4 methods with dispersion span 0.14 eV.", "zero_point_term_to_add_eV": {"r²SCAN+rVV10": -0.08}}, {"quantity": "adsorption energy", "definition": "The energy of the path's start less that of the reactants apart. It's negative where the gas binds, before it reacts. Only places near the reacting sites were searched.", "eV": {"r²SCAN+rVV10": -0.4, "HSE06-D3(BJ)": -0.6, "rev-vdW-DF2": -0.43, "RPBE": 0.15, "ωB97M-V": -0.46}, "agreement": "The slab's 4 methods with dispersion agree on the sign, and span 0.20 eV, or 50% of r²SCAN+rVV10's value. RPBE, without dispersion, has the opposite sign to r²SCAN+rVV10.", "zero_point_term_to_add_eV": {"r²SCAN+rVV10": 0.0}}, {"quantity": "reaction energy", "definition": "The energy of the path's end less that of the reactants apart. It's negative where the step releases energy. The product is the minimum in which this path ends, and may not be the lowest.", "eV": {"r²SCAN+rVV10": -3.03, "HSE06-D3(BJ)": -3.49, "rev-vdW-DF2": -3.09, "RPBE": -2.06, "ωB97M-V": -3.54}, "agreement": "The slab's 4 methods with dispersion agree on the sign, and span 0.51 eV, or 17% of r²SCAN+rVV10's value. RPBE, without dispersion, has the same sign as r²SCAN+rVV10.", "zero_point_term_to_add_eV": {"r²SCAN+rVV10": 0.05}}], "rate_constants": {"about": "log₁₀ of rates in s⁻¹ over one saddle at one site, by harmonic transition-state theory. Each takes its method's energies, and r²SCAN+rVV10's quantum vibrations of the atoms that the zero-point terms cover, with those under 50 cm⁻¹ raised to that. The spread is that of the methods with dispersion. It isn't the whole error, since tunnelling, other paths, anharmonic motion and the other atoms' entropy are left out. None is given where a barrier is too low for the theory, or from a molecule that the method binds by under 3kT. They haven't been checked against measurements, and aren't rates of growth or etching.", "tables": [{"of": "From the gas over the saddle. It's for a free site and an ideal gas at 1 Torr, and holds while adsorbed molecules mostly desorb again. None is given where they would mostly fill the site.", "rates": [{"celsius": 1100, "log10_per_second": {"r²SCAN+rVV10": 3.8, "HSE06-D3(BJ)": null, "rev-vdW-DF2": 4.1, "RPBE": 1.5, "ωB97M-V": 3.7}}, {"celsius": 1350, "log10_per_second": {"r²SCAN+rVV10": 3.7, "HSE06-D3(BJ)": null, "rev-vdW-DF2": 4.0, "RPBE": 1.8, "ωB97M-V": 3.6}}, {"celsius": 1600, "log10_per_second": {"r²SCAN+rVV10": 3.7, "HSE06-D3(BJ)": 4.3, "rev-vdW-DF2": 3.9, "RPBE": 2.0, "ωB97M-V": 3.6}, "spread_in_decades": 0.7}]}, {"of": "Backwards from the path's end over the saddle.", "rates": [{"celsius": 1100, "log10_per_second": {"r²SCAN+rVV10": 4.9, "HSE06-D3(BJ)": 4.0, "rev-vdW-DF2": 5.0, "RPBE": 6.2, "ωB97M-V": 2.8}, "spread_in_decades": 2.2}, {"celsius": 1350, "log10_per_second": {"r²SCAN+rVV10": 6.3, "HSE06-D3(BJ)": 5.6, "rev-vdW-DF2": 6.5, "RPBE": 7.4, "ωB97M-V": 4.6}, "spread_in_decades": 1.9}, {"celsius": 1600, "log10_per_second": {"r²SCAN+rVV10": 7.4, "HSE06-D3(BJ)": 6.8, "rev-vdW-DF2": 7.5, "RPBE": 8.4, "ωB97M-V": 6.0}, "spread_in_decades": 1.5}]}]}, "notes": ["rev-vdW-DF2's values are less sure, since the program warned of the path's start (changed order).", "RPBE's values are less sure, since the program warned of the surface before the step and the path's start (changed order)."], "states": {"about": "All of these are r²SCAN+rVV10's, unless a key names another method. An atom's number is its place in the cell, and a bonded neighbour is any atom within about 1.3 times the sum of the covalent radii, which at a saddle can be a mere contact. Energies count from the surface before the step, with any arriving gas far away. An imaginary wavenumber is from DFT's curvature along a direction that the optimiser's model gave, so its size is a lower limit. Stiff vibrations are the harmonic ones above 1300 cm⁻¹, of the atoms around the reacting bonds alone. Atoms' moments are Hirshfeld's. A slab's gap and edges are those of the whole thin slab at its k-points, surface states and underside included, so they aren't the material's own. Those points omit Γ, so they can overstate even the slab's gap, and serve only to compare states. Where a molecule has no bound empty level, its LUMO is a state of its box. The dipole is the whole cell's, and is positive where its positive end is on top.", "in_order": [{"state": "the surface before the step", "is": "a minimum", "stiff_vibrations_per_cm": [3014, 3014, 3021], "bonded_neighbours_Å": {"Si18": "C1 1.87, C2 1.87, C46 1.88", "Si19": "C3 1.87, C2 1.87, C47 1.88"}, "bader_charges_e": {"Si18": 2.15, "Si19": 2.14}, "moments_muB": {"cell": 2.0, "Si19": 0.6, "Si18": 0.6, "C2": 0.11}, "gap_eV": {"r²SCAN+rVV10": 1.71, "HSE06-D3(BJ)": 2.13}, "band_edges_from_the_vacuum_eV": {"r²SCAN+rVV10": {"highest_filled": -3.64, "lowest_empty": -1.94}, "HSE06-D3(BJ)": {"highest_filled": -3.94, "lowest_empty": -1.81}}, "dipole_e_Å": 2.48}, {"state": "the arriving gas", "is": "a molecule of SiHCl₃", "lengths_Å": {"Si231–H235": 1.47}, "stiff_vibrations_per_cm": [2303], "bonded_neighbours_Å": {"Si231": "H235 1.47, Cl234 2.03, Cl232 2.03, Cl233 2.03", "H235": "Si231 1.47"}, "bader_charges_e": {"Si231": 2.97, "H235": -0.66}, "homo_lumo_gap_eV": {"r²SCAN+rVV10": 7.45, "HSE06-D3(BJ)": 8.21}}, {"state": "the path's start", "is": "a minimum", "energy_eV": -0.4, "lengths_Å": {"Si231–Si18": 5.12, "H235–Si19": 2.73, "Si231–H235": 1.48}, "stiff_vibrations_per_cm": [2112, 3015, 3015, 3023], "bonded_neighbours_Å": {"Si18": "C1 1.87, C2 1.87, C46 1.88", "Si19": "C2 1.87, C3 1.87, C47 1.88", "Si231": "H235 1.48, Cl234 2.04, Cl232 2.04, Cl233 2.04", "H235": "Si231 1.48"}, "bader_charges_e": {"Si18": 2.15, "Si19": 2.18, "Si231": 2.92, "H235": -0.66, "sum over the atoms from the gas": -0.07}, "moments_muB": {"cell": 2.0, "Si18": 0.59, "Si19": 0.52, "C2": 0.11}, "gap_eV": {"r²SCAN+rVV10": 1.61, "HSE06-D3(BJ)": 2.01}, "dipole_e_Å": 2.31}, {"state": "the saddle", "is": "a saddle", "energy_eV": -0.35, "lengths_Å": {"Si231–Si18": 4.7, "H235–Si19": 2.03, "Si231–H235": 1.6}, "angles_deg": {"H235–Si231–Si18": 42, "Si231–H235–Si19": 160}, "imaginary_wavenumber_per_cm": 211, "stiff_vibrations_per_cm": [3015, 3016, 3025], "bonded_neighbours_Å": {"Si18": "C1 1.87, C2 1.87, C46 1.88", "Si19": "C2 1.86, C3 1.86, C47 1.87", "Si231": "H235 1.60, Cl234 2.06, Cl233 2.06, Cl232 2.06", "H235": "Si231 1.60"}, "bader_charges_e": {"Si18": 2.15, "Si19": 2.33, "Si231": 2.66, "H235": -0.56, "sum over the atoms from the gas": -0.24}, "moments_muB": {"cell": 0.0, "Si18": 0.56, "Si19": -0.34, "Si231": -0.17}, "gap_eV": {"r²SCAN+rVV10": 1.3, "HSE06-D3(BJ)": 1.69}, "dipole_e_Å": 2.16}, {"state": "the path's end", "is": "a minimum", "energy_eV": -3.03, "lengths_Å": {"Si231–Si18": 2.46, "H235–Si19": 1.48, "Si231–H235": 3.38}, "stiff_vibrations_per_cm": [2230, 3013, 3021, 3027], "bonded_neighbours_Å": {"Si18": "C1 1.87, C2 1.87, C46 1.89, Si231 2.46", "Si19": "H235 1.48, C3 1.86, C2 1.87, C47 1.88", "Si231": "Cl232 2.07, Cl233 2.07, Cl234 2.08, Si18 2.46", "H235": "Si19 1.48"}, "bader_charges_e": {"Si18": 2.51, "Si19": 2.88, "Si231": 1.85, "H235": -0.71, "sum over the atoms from the gas": -1.17}, "gap_eV": {"r²SCAN+rVV10": 3.27, "HSE06-D3(BJ)": 3.88}, "dipole_e_Å": 2.08}]}, "structures": {"about": "Positions in Å of the reacting groups and the atoms that hold them, with the vacuum along +z. The slab is periodic in its plane, so two bonded atoms may be printed a cell apart. The minima and saddles are r²SCAN+rVV10's.", "the path's start": "C1 1.53 9.73 13.13; C2 4.61 9.73 13.13; C3 7.69 9.73 13.13; Si18 3.07 8.86 12.50; Si19 6.15 8.88 12.49; C46 3.08 8.88 10.62; C47 6.15 8.88 10.62; Si231 6.09 5.25 14.52; Cl232 7.82 4.20 14.27; Cl233 4.51 3.98 14.28; Cl234 6.04 6.01 16.41; H235 6.03 6.37 13.55", "the saddle": "C1 1.53 9.72 13.13; C2 4.61 9.72 13.13; C3 7.69 9.73 13.13; Si18 3.07 8.86 12.50; Si19 6.15 8.90 12.48; C46 3.08 8.88 10.62; C47 6.15 8.88 10.62; Si231 6.18 5.83 14.31; Cl232 7.81 4.57 14.25; Cl233 4.47 4.68 14.29; Cl234 6.23 6.83 16.11; H235 6.17 7.02 13.25", "the path's end": "C1 1.52 9.73 13.13; C2 4.63 9.72 13.13; C3 7.70 9.75 13.12; Si18 3.07 8.86 12.55; Si19 6.17 8.88 12.50; C46 3.07 8.85 10.66; C47 6.15 8.88 10.62; Si231 3.06 6.91 14.05; Cl232 4.69 5.65 14.23; Cl233 1.49 5.55 14.14; Cl234 2.97 7.91 15.87; H235 6.22 7.48 13.00"}, "notes_on_the_results": {"doubts": ["One of the potential's lowest adsorbed complexes reacted as DFT relaxed it, by this step or another, so there may be a way with no barrier, or a deeper well before the saddle.", "The total spin changes between the path's start and the saddle. The crossing between the spin states wasn't calculated, and may lie higher or slow the step.", "The single point of the surface before the step has a force of 0.11 eV/Å, where the run that made its structure had 0.02.", "The program warned of the electronic state or energy of the surface before the step (changed order).", "The single point of the saddle has a force of 0.14 eV/Å, where the run that made its structure had 0.03.", "The program warned of the electronic state or energy of the saddle (changed order)."]}, "run_times": ["relaxations with the learned potential PET-MAD and D3(BJ) (230 atoms): 50 s on 8 vCPUs (Intel Xeon).", "r²SCAN+rVV10 relaxation in our DFT code, with the learned potential PET-MAD choosing the steps, 6 runs (230 to 235 atoms): 86 to 894 s each on 16 vCPUs (AMD EPYC).", "r²SCAN+rVV10 single point in our DFT code, with a search for lower electronic states, 9 runs (230 to 235 atoms): 171 to 409 s each on 16 vCPUs (AMD EPYC).", "search for the step's paths with the learned potential PET-MAD and D3(BJ) (235 atoms): 3,442 s on 16 vCPUs (AMD EPYC).", "r²SCAN+rVV10 relaxation of a molecule in our DFT code, with the learned potential PET-MAD choosing the steps (5 atoms): 15 s on 8 vCPUs (AMD EPYC).", "r²SCAN+rVV10 single point of a molecule in our DFT code, with a search for lower electronic states (5 atoms): 18 s on 8 vCPUs (AMD EPYC).", "r²SCAN+rVV10 search for saddles and their ends in our DFT code, with the learned potential PET-MAD choosing the steps (235 atoms): 5,140 s on 16 vCPUs (AMD EPYC).", "rev-vdW-DF2 single point of a molecule in our DFT code, with a search for lower electronic states (5 atoms): 12 s on 8 vCPUs (AMD EPYC).", "RPBE single point of a molecule in our DFT code, with a search for lower electronic states (5 atoms): 7 s on 8 vCPUs (AMD EPYC).", "HSE06-D3(BJ) single point of a molecule in our DFT code, with a search for lower electronic states (5 atoms): 16 s on 8 vCPUs (AMD EPYC).", "ωB97M-V single point of a molecule in our DFT code, with a search for lower electronic states (5 atoms): 86 s on 8 vCPUs (AMD EPYC).", "rev-vdW-DF2 single point in our DFT code, with a search for lower electronic states (230 atoms): 230 s on 16 vCPUs (AMD EPYC).", "RPBE single point in our DFT code, with a search for lower electronic states (230 atoms): 151 s on 16 vCPUs (AMD EPYC).", "HSE06-D3(BJ) single point in our DFT code, with a search for lower electronic states (230 atoms): 31 s on one H200.", "ωB97M-V single point in our DFT code, with a search for lower electronic states (230 atoms): 98 s on one H200.", "rev-vdW-DF2 single points on 3 structures in our DFT code, with a search for lower electronic states (235 atoms): 723 s on 16 vCPUs (Intel Xeon).", "RPBE single points on 3 structures in our DFT code, with a search for lower electronic states (235 atoms): 469 s on 16 vCPUs (AMD EPYC).", "HSE06-D3(BJ) single points on 3 structures in our DFT code, with a search for lower electronic states (235 atoms): 74 s on one H200.", "ωB97M-V single points on 3 structures in our DFT code, with a search for lower electronic states (235 atoms): 310 s on one H200.", "r²SCAN+rVV10 force constants by finite differences in our DFT code, 4 runs (230 to 235 atoms): 1,932 to 3,643 s each on 16 vCPUs (AMD EPYC).", "r²SCAN+rVV10 force constants by finite differences in our DFT code (5 atoms): 65 s on 8 vCPUs (AMD EPYC)."]}